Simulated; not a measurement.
{"material": "amorphous Al₇₈Ta₂₂ oxide", "family": "amorphous high-κ oxides", "design": {"base": "Al", "second": "Ta", "second_percent": 22, "third": null, "third_percent": 0, "fourth": null, "fourth_percent": 0, "nitrogen": 0}, "nominal_atomic_percent": {"Al": 28.68, "O": 63.24, "Ta": 8.09}, "method": "The learned potential PET-MAD-S 1.6 cooled 6 melts of about 99 atoms (starting temperature 3200 to 4400 K) at 71 to 96 K/ps, with its pressure corrected to DFT's, to 45% of their starting temperature, and then to 300 K in a few ps. r²SCAN+rVV10 then relaxed each glass's atoms and volume at 0 K. Springs kept the hot anions from pairing. So fast a quench leaves more disorder than a real glass has, and the composition may really crystallise or unmix. VASP then calculated the cells in r²SCAN+rVV10 at one k-point, without spin. A cell counts as relaxed if no force is over 0.15 eV/Å. A learned potential proposes how the ions follow a strain or a field, and directions in which it slides are pinned. That can leave one cell's modulus a fifth too high. The moduli are Voigt's averages, an upper bound. Neighbours are counted within 1.32 times the cation's usual distance to its three nearest anions, and their means are over the cations. The mean bond length averages each kind of bond's median. The formation energy is from the elements' crystals and molecules, whose runs had their own cutoff and k-meshes, with no correction. The electrons' responses are plain r²SCAN's. The spectrum is of independent electrons on a finer mesh, with the empty bands raised by HSE06's shift. Tauc's line is fitted where α is 30,000 to 200,000 per cm, and no gap is given where it ends well below the cells' lowest transitions. The index is at 633 nm, from ε∞ in a finite field, with that spectrum's dispersion.", "check_against_measurements": {"summary": "Against measurements on dense films and bulk glasses of oxides and oxynitrides, this method's mean error, and its root-mean-square error in a change, were: density 1% low and 5% (45 cases); Young's modulus 18% low and 21% (29 cases); index 1% high and 3% (34 cases); dielectric constant κ 3% low and 37% (76 cases); Tauc gap 13% low and 23% (31 cases, and 1 with no value). Over amorphous materials of all sorts, they were 1% high and 2% for 50 bond lengths, and 1% high and 13% for 53 coordination numbers. No formation energy or thermal conductivity was compared.", "properties": {"density": {"bar": "met", "least_change_taken_as_resolved": "12%"}, "Young's modulus": {"bar": "missed, with an error in a change of 21% (23% among films), against a bar of 11% and 64% for predicting no change", "least_change_taken_as_resolved": "26%"}, "refractive index": {"bar": "missed, with an error in a change of 4.1% among films, against a bar of 3.5% and 19% for predicting no change", "least_change_taken_as_resolved": "7%"}, "dielectric constant κ": {"bar": "missed, with an error in a change of 37% (45% among films), against a bar of 15% and 90% for predicting no change", "least_change_taken_as_resolved": "57%"}, "Tauc gap": {"bar": "missed, with an error in a change of 23%, against a bar of 9% and 39% for predicting no change", "least_change_taken_as_resolved": "26%"}, "mean bond length": {"bar": "missed, with an error in a change of 2.7% among films, against a bar of 2% and 22% for predicting no change", "least_change_taken_as_resolved": "4%"}, "mean coordination number": {"bar": "missed, with an error in a change of 13% (15% among films), against a bar of 10% and 69% for predicting no change", "least_change_taken_as_resolved": "17%"}}}, "density_g_per_cm3": {"mean": 4.696, "standard_error": 0.02, "cells": 6}, "youngs_modulus_gpa": {"mean": 139.673, "standard_error": 2.37, "cells": 6}, "refractive_index": {"mean": 1.798, "standard_error": 0.003, "cells": 4}, "static_dielectric_constant": {"mean": 10.829, "standard_error": 0.293, "cells": 4}, "tauc_gap_ev": {"mean": 5.12, "standard_error": 0.074, "cells": 4}, "mean_coordination": {"mean": 4.872, "standard_error": 0.043, "cells": 6}, "mean_bond_length_angstrom": {"mean": 1.857, "standard_error": 0.005, "cells": 6}, "formation_energy_ev_per_atom": {"mean": -3.158, "standard_error": 0.008, "cells": 6}, "reuss_lower_bound_on_youngs_modulus_gpa": 126.634, "neighbours": {"Al": {"O": {"number": 4.624, "median_distance_angstrom": 1.811}}, "O": {"Al": {"number": 2.096, "median_distance_angstrom": 1.811}, "Ta": {"number": 0.736, "median_distance_angstrom": 1.989}}, "Ta": {"O": {"number": 5.75, "median_distance_angstrom": 1.989}}}, "spectrum": {"note": "Near and below the gap it includes the defect states that so fast a quench leaves.", "photon_energy_ev": [4.1, 4.6, 5.1, 5.6, 6.1, 6.6, 7.1, 7.6, 8.1], "epsilon_2": [0.0, 0.001, 0.065, 0.206, 0.793, 1.434, 2.092, 2.455, 2.453]}, "notes_on_the_results": {"remarks": ["HSE06's highest filled and lowest empty levels at Γ, which may be a defect's, lie 4.98, 5.10, 4.77, 4.97 eV apart in the cells. It puts the six levels on each side of the gap 1.16 eV further apart, on average, than r²SCAN does.", "Tauc's line is fitted to the cells' mean r²SCAN spectrum of independent electrons, raised by that much, where α is 30,000 to 200,000 cm⁻¹. α first reaches 10,000 cm⁻¹ at 5.30 eV and 100,000 cm⁻¹ at 6.05 eV.", "The cells' own indices are 1.794, 1.800, 1.794, 1.806, and those cells' mean density is 4.675 g/cm³."]}, "run_times": ["melt and quench on the learned potential PET-MAD-S 1.6 (with VASP's single points, to correct its pressure), 6 runs (98 to 103 atoms): 3,354 to 8,320 s each on 4 vCPUs (AMD EPYC, Intel Xeon).", "r²SCAN+rVV10 relaxation in VASP, 6 runs (98 to 103 atoms): 235 to 746 s each on 16 vCPUs (AMD EPYC, Intel Xeon).", "r²SCAN response to a field in VASP, 4 runs (98 atoms): 525 to 1,123 s each on 16 vCPUs (AMD EPYC, Intel Xeon).", "r²SCAN+rVV10 force constants in VASP, 4 runs (98 atoms): 382 to 597 s each on 16 vCPUs (AMD EPYC, Intel Xeon).", "r²SCAN+rVV10 elastic constants in VASP, 6 runs (98 to 103 atoms): 382 to 869 s each on 16 vCPUs (AMD EPYC, Intel Xeon).", "HSE06 levels in VASP, 4 runs (98 atoms): 122 to 173 s each on 16 vCPUs (AMD EPYC, Intel Xeon).", "r²SCAN optical spectrum in VASP, 4 runs (98 atoms): 388 to 947 s each on 16 vCPUs (AMD EPYC, Intel Xeon)."]}